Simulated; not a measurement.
{"formula": "Tl9CeTe6", "space_group": "I4/m", "property": "a calculation that gave no result", "of": {"calculation": "an absorption spectrum", "settings": {"gap": "HSE06", "wavelength": 589, "thickness": 500}}, "method": {"name": "an absorption spectrum, for the crystal as relaxed in r²SCAN+rVV10", "program": "dft"}, "notes": ["The remaining notes are on the crystal's structure and ground state.", "r²SCAN leaves the 4f electron of trivalent Ce at the Fermi level, which can make an insulator a metal. A partly filled 4f shell has several states in r²SCAN, and a calculation can end in one that is up to 0.1 eV per atom above the lowest.", "The ground state leaves out spin–orbit coupling, which may narrow or close its gap.", "The ground state's two gaps alone don't show whether spin–orbit coupling has inverted the bands.", "Beside the open 4f shell of trivalent Ce, Eu or Yb, the gap in r²SCAN+rVV10 usually opens at the 4f levels, and was 4 to 8 times too narrow in our tests on five oxides.", "With spin–orbit coupling a gap in r²SCAN+rVV10 is usually too narrow, unless the bands are inverted, so it needn't be nearer the real one than the gap without.", "r²SCAN+rVV10 can choose the wrong magnetic order, or give one to a crystal that really has none."], "caution": "The crystal's structure or ground state is in some doubt; see the notes after the results.", "structure": {"cell": {"a": 8.924, "c": 13.222}, "sites": [["Tl", "2a", 0, 0, 0], ["Tl", "16i", 0.1367, 0.3428, 0.16], ["Ce", "2b", 0, 0, 0.5], ["Te", "4e", 0, 0, 0.2596], ["Te", "8h", 0.1711, 0.6531, 0]], "relaxed_in": "r²SCAN+rVV10", "starting_structure": "a calculated one from the Materials Project"}, "ground_state": {"method": "r²SCAN+rVV10", "program": "dft", "energy_above_hull_meV_per_atom": 0, "magnetic_order": "ferromagnetic", "kind_of_order_is_decided_in_this_method": false}, "notes_on_the_results": {"notes": ["The electrons settled in another state when the spectrum was calculated.", "The remaining notes are on the crystal's structure and ground state.", "The magnetic order is undecided, since the lowest states are too close to rank with confidence. The spins lie 8.9 Å or more apart and hardly couple, so they would be paramagnetic at all but the lowest temperatures."]}, "run_times": {"this_calculation": ["r²SCAN+rVV10 single point with independent-particle optics (16 atoms, 108 k-points, 1 k-point for the optics, 39 empty bands, spin-polarised): 4.5 min on 16 vCPUs (AMD EPYC)."]}}